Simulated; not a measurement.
{"formula": "K4MnNp3O12", "space_group": "Im-3m", "property": "electric field gradients and quadrupole couplings", "method": {"name": "r²SCAN+U (U = 1.7 eV on Mn and 1 eV on Np)", "program": "dft", "known_error": "In our tests on 74 crystals, none a known magnet or with a U, 83 quadrupole couplings lay typically 10% from the measured ones, but small ones can be far off, and in four salts with nearly degenerate d orbitals Fe's Mössbauer splittings were mostly 1.6 to 3 times too large."}, "notes": ["The gradients are for atoms at rest. Vzz is the tensor's principal value of largest size. A coupling is the size of eQVzz/h, for the isotope's tabulated quadrupole moment Q (Stone, IAEA, INDC(NDS)-0833, 2021). A site's number counts its element's sites in the structure's order.", "Spin–orbit coupling is left out, which can move the gradients at and beside Np. In our tests it moved some heavy elements' by next to nothing, and Bi's in Bi₂Se₃ by over half.", "The gradients are those of the magnetic state, whose order, uneven filling of the orbitals or slight distortion can give a site a gradient or an asymmetry that the structure's symmetry forbids. Where it makes a site's atoms differ, the largest is given. An NQR line leaves out the hyperfine field of that order, which would split it.", "The remaining notes are on the crystal's structure and ground state.", "The ground state's moments on neptunium are the spins alone, without the orbital moments that spin–orbit coupling brings. The real moments on neptunium, and their order, may be quite different, or they may vanish.", "In our tests on oxides, the gap in r²SCAN with a U missed measured ones by 0.5 eV on average, and was about as often too wide as too narrow.", "With spin–orbit coupling a gap in r²SCAN+U is usually too narrow, so it needn't be nearer the real one than the gap without.", "r²SCAN+U can choose the wrong magnetic order, or give one to a crystal that really has none."], "caution": "The crystal's structure or ground state is in some doubt; see the notes after the results.", "structure": {"cell": {"a": 8.429}, "sites": [["K", "8c", 0.25, 0.25, 0.25], ["Mn", "2a", 0, 0, 0], ["Np", "6b", 0, 0.5, 0.5], ["O", "12d", 0.25, 0, 0.5], ["O", "12e", 0.2671, 0, 0]], "relaxed_in": "r²SCAN+U (U = 1.7 eV on Mn and 1 eV on Np)", "starting_structure": "a calculated one from the Alexandria database"}, "values": {"sites": {"K": {"Vzz_1e21_V_per_m2": -0.166, "asymmetry": 0.0, "Vzz_axis": "along ⟨111⟩", "isotope": "39K", "quadrupole_coupling_size_MHz": 0.243, "highest_NQR_line_MHz": 0.121}, "Mn": {"Vzz_1e21_V_per_m2": 0.0}, "Np": {"Vzz_1e21_V_per_m2": null}, "O1": {"Vzz_1e21_V_per_m2": 3.87, "asymmetry": 0.0, "isotope": "17O", "quadrupole_coupling_size_MHz": 2.4, "highest_NQR_line_MHz": 0.719}, "O2": {"Vzz_1e21_V_per_m2": 4.96, "asymmetry": 0.0, "isotope": "17O", "quadrupole_coupling_size_MHz": 3.07, "highest_NQR_line_MHz": 0.921}}}, "ground_state": {"method": "r²SCAN+U", "program": "dft", "energy_above_hull_meV_per_atom": 13, "magnetic_order": "antiferromagnetic"}, "notes_on_the_results": {"notes": ["In 10²¹ V/m², Vzz comes out as +25.5 (asymmetry 0.00) at Np. That isn't given as a value, since the f shell may be partly filled, and this calculation can't be relied on for which of its orbitals are filled.", "Among the atoms of K, Vzz lies along 4 different directions.", "The remaining notes are on the crystal's structure and ground state.", "The electrons with a U may settle in several states, and this is the lowest that a search found in this cell.", "The ground state's band edges weren't searched for again with spin–orbit coupling, so its gap with that may be too wide."]}, "run_times": {"this_property": ["r²SCAN+U single point with electric field gradients (40 atoms, 5×5×5 k-mesh, spin-polarised): 40 s on 16 vCPUs (Intel Xeon)."]}}